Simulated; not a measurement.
{"formula": "Ba2Si5N8", "space_group": "Pmn2_1", "property": "point defect", "of": {"defect": "O on N's site", "site": ["N", "2a", 0, 0.8014, 0.8386]}, "method": {"name": "r²SCAN supercell at one k-point, searched from several starting structures in PBEsol, corrected for its size, and set against HSE06's band edges", "program": "VASP 6.6.1, with our DFT code for the band edges and the permittivity, and pydefect 0.10.1 for the correction"}, "notes": ["The remaining notes are on the crystal's structure and ground state.", "The gap in r²SCAN is typically 20 to 30% too narrow, by our tests."], "caution": "Some of these results are doubtful; see the notes after them.", "values": {"host_band_gap_eV": 4.13, "stable_charges": [1, 0], "transition_levels": [{"charges": "+1/0", "above_valence_band_eV": 3.94, "below_conduction_band_eV": 0.19, "kind": "shallow donor"}], "formation_energy_with_fermi_level_at_valence_band_top_eV": {"+1": -1.76, "0": 2.18}, "formation_energy_with_fermi_level_in_mid_gap_eV": 0.31, "growth_for_these_energies": {"favours_the_defect": "most", "chemical_potentials_from_elements_at_0_K_eV": {"O": -5.17, "N": -2.21}, "in_equilibrium_with": ["solid BaSi₂ from the Materials Project", "solid BaSi₆N₈ from the Materials Project", "solid Ba₂SiO₄ from the Materials Project"]}}, "structure": {"cell": {"a": 5.784, "b": 6.968, "c": 9.387}, "sites": [["Ba", "2a", 0, 0.1201, 0], ["Ba", "2a", 0, 0.1442, 0.3676], ["Si", "2a", 0, 0.5804, 0.9072], ["Si", "2a", 0, 0.6001, 0.4712], ["Si", "2a", 0, 0.9475, 0.6903], ["Si", "4b", 0.2493, 0.6639, 0.1887], ["N", "2a", 0, 0.4235, 0.6031], ["N", "2a", 0, 0.5818, 0.0973], ["N", "2a", 0, 0.8014, 0.8386], ["N", "2a", 0, 0.8242, 0.5327], ["N", "4b", 0.2383, 0.0947, 0.6982], ["N", "4b", 0.2469, 0.554, 0.3611]], "relaxed_in": "r²SCAN", "starting_structure": "a calculated one from the Materials Project"}, "ground_state": {"method": "r²SCAN", "program": "our DFT code", "energy_above_hull_meV_per_atom": 0, "magnetic_order": "none"}, "notes_on_the_results": {"notes": ["Charges from +1 to −1 were calculated, in a supercell of 120 atoms whose images lie 11.7 Å apart. There, at one mean-value k-point, away from Γ, VASP relaxed twelve defect structures with PBEsol, and then, with r²SCAN, the best at each charge that the defect held. A relaxation stops, often at its first step in the second functional, once it is predicted to gain under 4 meV more in the first or 8 meV in the second, and that gain is counted. One that runs out of steps may have up to 50 meV left. The size correction (after Kumagai and Oba) uses a static permittivity of 10.2 to 12.2 by axis. Of three sites it is on the one that is lowest at a charge of +1, by 1.29 and 1.32 eV in PBEsol. Its other charges were started only there, and on another site its levels may differ. Of the six sites that N has, only three were calculated.", "Aligned by the mean electrostatic potential, HSE06's valence-band top lies 0.63 eV below r²SCAN's, and its conduction-band bottom 0.23 eV above r²SCAN's, whose gap is 3.27 eV with the supercell's settings. Unless it is said below, a deep level stays put while those edges move, so its depth changes by that edge's shift.", "The level (+1/0) is shallow: no deeper state of its electron was found by a search that began in PBEsol, and a hydrogen-like model with a calculated band mass of 1.8 free-electron masses binds it by roughly 0.19 eV.", "At a charge of +1, it has 2 Si at 1.68 to 1.77 Å, where N had 2 Si at 1.67 to 1.73 Å.", "At a charge of −1 the extra electrons spread widely from each of the search's usual starting structures that settled in PBEsol, whose conduction band lies too low. So four distorted starting structures were relaxed again at a k-point where that band lies 0.20 eV higher. None gave a settled structure with those electrons localised in the gap. A DX centre isn't ruled out.", "N₂ and O₂ are taken as no richer than at 1000 K and 1 bar, and all else is at 0 K. With the Fermi level less than 1.76 eV above the valence-band top its energy is below zero, so it would form until it had pushed the Fermi level back.", "Only the nearest neighbours are listed, so longer bonds may be left out. HSE06 often makes so wide a gap too narrow, by a few tenths of an eV or, in the widest, by over 2 eV, so levels may lie further from one edge or both than is given, and one just inside the true gap may be missed. The edges' error also passes into the formation energies of charged states, and of those with a shallow or localised carrier."], "on_the_method": {"known_error": "Twenty donors' levels were 0.15 eV from measured ones on average, but the seven deeper than 0.1 eV were 0.4 off and the worst 1.4; formation energies were 0.5 eV off for Schottky and Frenkel pairs, nearly all in halides, and a like calculation of neutral oxygen vacancies was 0.8 eV off."}}, "run_times": {"this_property": ["Our DFT code, r²SCAN single point (30 atoms, 24 k-points): 14 s on 4 vCPUs (AMD EPYC).", "Our DFT code, HSE06 single point with band energies (30 atoms, 18 k-points, bands at 2 k-points): 1.9 min on 16 vCPUs (AMD EPYC).", "Our DFT code, r²SCAN single point with band energies (30 atoms, 75 k-points, bands at 4 k-points): 9 s on 16 vCPUs (AMD EPYC).", "Our DFT code, r²SCAN DFPT Γ-point phonons, permittivity and Born charges with their ground state (30 atoms, 24 k-points, further k-points of its own for the field's response): 82 s on 16 vCPUs (AMD EPYC).", "pydefect, finite-size charge corrections, 13 runs: 2 to 4 s each on 4 vCPUs (AMD EPYC), summing to 39 s.", "Its runs, timed or not, include those on the perfect crystal, and any on an element, but not those behind its hull of competing phases."]}}